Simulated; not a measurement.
{"formula": "Al2SbP", "space_group": "I-42d", "property": "surface energy and band edges", "of": {"face": "(1 0 1)", "terminations": ["half a plane of Sb, with Al at 0.65 Å beneath it as cut", "half a plane of Sb, with Al at 0.85 Å beneath it as cut"]}, "method": {"name": "r²SCAN+rVV10 on a slab, with HSE06 for the band edges that are marked so", "program": "dft", "known_error": "In our tests on ten faces, ionisation energies were on average 0.4 eV off in HSE06 and 0.8 in r²SCAN, and up to 1.1 and 1.7 too low (MgO), and seven faces' affinities 0.3 and 0.4 eV off on average, and up to 0.9 and 1.2; the surface energy is untested."}, "notes": ["The band edges are the crystal's own, and leave out the face's states in the gap, which either side may hold.", "The cut leaves half of one plane on each side, and a face that ends in a whole plane can have very different values.", "The cut breaks 8.0 Al–Sb (2.65 Å) and 2.7 Al–P (2.39 Å) bonds per nm², for the two new faces together.", "The slab's two sides differ, so its energy and stress are their means, and any pair of numbers is in the order of the terminations.", "The slab is bare and stoichiometric. A learned potential (PET-OMat) chose its cut and starting positions, from which r²SCAN+rVV10 relaxed it, with its middle held. A reconstruction may have been missed.", "The values leave out spin–orbit coupling.", "The remaining notes are on the crystal's structure and ground state.", "The gap in r²SCAN+rVV10 is typically 20 to 30% too narrow, by our tests."], "caution": "Some of these results are doubtful; see the notes after them.", "structure": {"cell": {"a": 5.814, "c": 11.541}, "sites": [["Al", "8d", 0.2879, 0.25, 0.125], ["Sb", "4a", 0, 0, 0], ["P", "4b", 0, 0, 0.5]], "relaxed_in": "r²SCAN+rVV10", "starting_structure": "a calculated one from the Alexandria database", "slab": {"atoms": 64, "thickness_A": 20.8, "surface_cell": {"a": 5.81, "b": 12.92, "gamma": 90.0}}}, "values": {"mean_surface_energy_J_per_m2": 1.23, "ionisation_energy_eV": [5.26, 5.63], "electron_affinity_eV": [3.8, 4.17], "ionisation_energy_hse06_eV": [5.42, 5.81], "electron_affinity_hse06_eV": [3.62, 4.01], "filled_surface_states_above_valence_top_eV": 0.55, "empty_surface_states_below_conduction_bottom_eV": 0.5, "mean_tensile_surface_stress_averaged_over_directions_N_per_m": 1.3, "outer_atoms_move_out_from_slab_middle_A": [{"Sb": -0.04}, {"Sb": 0.08}]}, "ground_state": {"method": "r²SCAN+rVV10", "program": "dft", "energy_above_hull_meV_per_atom": 36, "magnetic_order": "none"}, "notes_on_the_results": {"notes": ["Relaxing forms new Sb–Sb bonds of 2.92 Å.", "It moves Al atoms by up to 1.8 Å, so the values are of a face that has rearranged, and may no longer end as it was cut.", "Another cut of this face gives 1.2 J/m²."]}, "run_times": {"this_property": ["The learned potential PET-OMat, first guess at the structure, which DFT may not use (8 atoms): 7 s on 4 vCPUs (Intel Xeon).", "The learned potential PET-OMat, screening and relaxations of candidate slabs, 4 runs (at most 128 atoms): from 41 s (1 face) to 3.4 min (13 faces) on 16 vCPUs, summing to 6.3 min.", "r²SCAN+rVV10 relaxation in a fixed cell, 2 runs (24 atoms, 9 k-points, cell with vacuum): 46 s (4 steps) and 50 s (6 steps) on 4 vCPUs (Intel Xeon).", "r²SCAN+rVV10 relaxation in a fixed cell (40 atoms, 9 k-points, cell with vacuum, 5 steps): 62 s on 16 vCPUs (Intel Xeon).", "r²SCAN+rVV10 single point, 5 runs: from 4 s (8 atoms, 54 k-points) to 42 s (24 atoms, 16 k-points, cell with vacuum) on 4 vCPUs, summing to 1.9 min.", "r²SCAN+rVV10 single point with band energies, 4 runs (cell with vacuum): from 40 s (32 atoms, 16 k-points, bands at 28 k-points) to 3.9 min (64 atoms, 50 k-points, bands at 18 k-points) on 16 vCPUs, summing to 7.2 min.", "r²SCAN+rVV10 single point with band energies (8 atoms, 75 k-points, bands at 1 k-point): 6 s on 4 vCPUs (AMD EPYC).", "HSE06 single point with band energies (8 atoms, 75 k-points, bands at 3 k-points): 11 s on 16 vCPUs (AMD EPYC).", "r²SCAN+rVV10 single point, 5 runs: from 10 s (8 atoms, 60 k-points) to 23 s (16 atoms, 105 k-points) on 4 vCPUs (AMD EPYC), summing to 91 s.", "r²SCAN+rVV10 single point, 13 runs: from 16 s (32 atoms, 16 k-points, cell with vacuum) to 2.6 min (64 atoms, 50 k-points, cell with vacuum) on 16 vCPUs (AMD EPYC), summing to 11 min.", "HSE06 single point, 4 runs (cell with vacuum): from 21 s (24 atoms, 4 k-points) to 3.0 min (48 atoms, 8 k-points) on 16 vCPUs (AMD EPYC), summing to 5.9 min.", "r²SCAN+rVV10 relaxation in a fixed cell, 6 runs (cell with vacuum): from 18 s (32 atoms, 9 k-points, 5 steps) to 2.0 min (48 atoms, 21 k-points, 15 steps) on 16 vCPUs (AMD EPYC), summing to 6.3 min.", "r²SCAN+rVV10 single point with band energies (8 atoms, 32 k-points, bands at 1 k-point): 6 s on 4 vCPUs (Intel Xeon 6975P-C).", "Together these used 10 vCPU-hours.", "These runs were for 5 cuts of its faces together."]}}